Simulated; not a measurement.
{"material": "amorphous W₇₄P₁₈Pt₈", "family": "amorphous metals", "design": {"base": "W", "second": "P", "second_percent": 18, "third": "Pt", "third_percent": 8, "fourth": null, "fourth_percent": 0}, "nominal_atomic_percent": {"P": 18.0, "Pt": 8.0, "W": 74.0}, "method": "One cell of this glass, which learned potentials quenched from the melt and DFT then relaxed. One cell's values scatter about the glass's. So fast a quench leaves more disorder than a real glass has, and the composition may really crystallise or unmix. VASP then calculated the cells in r²SCAN at one k-point, without spin. A cell counts as relaxed if no force is over 0.15 eV/Å. For the moduli, our DFT code relaxed the atoms of this cell further, to a tolerance of 0.01 eV/Å, in r²SCAN at one k-point, at VASP's volume and with spin treated as in VASP. No atom moved by more than 0.04 Å. Our DFT code then relaxed the atoms again under each of six strains, at ±1%. A cell gives no moduli if an atom then moves by over 0.15 Å. One k-point is coarse for a metal, so a finer mesh could move the moduli either way. The moduli are Voigt's averages, an upper bound. Neighbours are counted within the mean of their solid-angle shells (but within 0.4 Å of the sum of their covalent radii for a pair of B or P with B, Si, P or Ge), and their means are over the atoms. The mean bond length averages each kind of bond's median. The formation energy is from the elements' crystals and molecules, whose runs had their own cutoff and k-meshes, with no correction.", "check_against_measurements": {"summary": "Against measurements on amorphous metals, this method's mean error, and its root-mean-square error in a change, were: density 3% high and 9% (31 cases); Young's modulus 9% low and 17% (58 cases, and 2 with no value). Over amorphous materials of all sorts, they were 1% high and 2% for 50 bond lengths, and 1% high and 13% for 53 coordination numbers. No formation energy or thermal conductivity was compared. Magnetisations were compared almost only for alloys rich in Fe, Co and Ni. The spins start parallel, so a dilute alloy can keep a moment here and really be no ferromagnet, as Co₄₅Y₅₅ did, with 0.12 T. Moduli for which DFT relaxed the atoms under strain, as here, weren't compared with measurements. In those that were, a learned potential proposed how the atoms shift, which relaxes them less fully, and so gives stiffer values. So this record's method is probably further below measured moduli, on average, than that comparison shows.", "properties": {"density": {"bar": "missed, with an error in a change of 9%, against a bar of 5.5% and 80% for predicting no change", "least_change_taken_as_resolved": "10%"}, "Young's modulus": {"bar": "unchecked", "least_change_taken_as_resolved": "22%"}}}, "atoms_in_the_cell": {"P": 18, "Pt": 8, "W": 74}, "density_g_per_cm3": 16.889, "youngs_modulus_gpa": 178.999, "mean_coordination": 12.24, "mean_bond_length_angstrom": 2.808, "formation_energy_ev_per_atom": 0.14, "bulk_modulus_gpa": 265.871, "shear_modulus_gpa": 64.49, "failures": [], "structure_from_the_learned_potential": {"cubic_cell_side_angstrom": 11.568, "positions_angstrom": {"P": [[5.647, 5.462, 3.806], [9.145, 7.244, 9.829], [5.64, 10.085, 9.106], [2.015, 10.076, 3.87], [10.094, 0.197, 0.736], [4.714, 6.065, 0.03], [9.074, 9.331, 2.446], [1.251, 9.282, 10.771], [9.072, 2.763, 1.931], [7.61, 7.562, 5.942], [1.222, 6.451, 1.555], [4.272, 9.112, 6.483], [6.31, 0.799, 3.505], [1.109, 2.637, 0.333], [8.773, 10.865, 7.215], [6.37, 4.59, 8.823], [7.284, 4.386, 0.191], [0.865, 1.01, 6.722]], "Pt": [[11.094, 10.415, 6.926], [9.372, 4.921, 10.77], [2.105, 3.595, 2.601], [2.975, 4.361, 8.675], [5.5, 5.023, 6.714], [3.085, 2.853, 6.085], [9.719, 3.463, 8.679], [3.567, 6.829, 7.11]], "W": [[7.624, 2.546, 10.02], [0.825, 5.698, 3.855], [3.427, 10.662, 11.09], [10.046, 4.324, 6.236], [0.398, 4.228, 10.083], [5.261, 8.532, 10.917], [8.53, 0.185, 2.662], [5.395, 7.586, 4.766], [5.071, 3.773, 10.69], [10.837, 6.072, 8.34], [8.837, 6.702, 1.009], [11.257, 4.598, 1.198], [4.28, 8.998, 2.102], [3.459, 4.997, 4.758], [3.353, 8.888, 8.873], [2.331, 10.536, 6.367], [10.171, 2.343, 11.264], [0.256, 8.737, 4.774], [6.041, 6.969, 1.835], [3.374, 6.416, 2.544], [1.802, 6.627, 9.228], [5.065, 0.94, 6.055], [7.298, 9.182, 0.891], [5.017, 2.585, 8.135], [7.878, 0.176, 11.335], [1.389, 10.825, 8.884], [9.904, 1.562, 6.963], [0.996, 8.179, 7.251], [7.705, 0.554, 5.422], [11.336, 1.916, 2.515], [8.193, 5.866, 7.818], [9.163, 8.45, 7.504], [10.978, 8.884, 9.335], [10.162, 9.359, 0.258], [10.729, 7.567, 2.63], [6.635, 9.809, 6.47], [6.896, 6.488, 10.45], [5.472, 11.257, 1.442], [11.358, 6.895, 11.194], [0.739, 3.449, 7.557], [7.882, 9.418, 9.791], [2.84, 7.581, 11.454], [10.133, 6.865, 5.514], [3.502, 1.957, 0.664], [8.965, 2.632, 4.414], [6.019, 3.098, 4.58], [2.559, 4.789, 0.021], [0.133, 1.538, 9.224], [4.11, 1.788, 3.342], [2.643, 11.429, 2.038], [0.386, 3.08, 4.907], [11.241, 10.66, 2.668], [2.75, 7.906, 4.717], [6.52, 2.223, 1.28], [1.234, 5.692, 6.373], [9.891, 4.939, 3.376], [7.439, 2.991, 7.047], [6.014, 7.744, 8.103], [6.772, 9.667, 3.569], [9.796, 11.338, 9.451], [4.408, 10.553, 4.326], [1.388, 8.963, 1.616], [9.242, 9.6, 4.843], [0.88, 0.196, 0.039], [7.464, 4.516, 2.563], [7.71, 5.182, 5.243], [4.745, 4.141, 1.938], [10.627, 0.431, 4.767], [3.976, 0.043, 8.313], [6.992, 0.513, 8.368], [5.335, 1.001, 10.529], [8.11, 7.256, 3.515], [1.817, 0.924, 4.359], [2.705, 1.904, 9.719]]}}, "structure_relaxed_by_dft": {"cubic_cell_side_angstrom": 11.563, "positions_angstrom": {"P": [[5.605, 5.432, 3.82], [9.208, 7.213, 9.838], [5.771, 9.899, 8.946], [1.925, 10.131, 3.874], [10.064, 0.173, 0.69], [4.713, 6.073, 11.514], [9.04, 9.379, 2.445], [1.22, 9.394, 10.835], [9.086, 2.799, 1.942], [7.634, 7.603, 5.871], [1.209, 6.487, 1.594], [4.231, 9.118, 6.477], [6.216, 0.731, 3.552], [1.12, 2.668, 0.388], [8.762, 10.819, 7.175], [6.489, 4.466, 8.858], [7.274, 4.371, 0.186], [0.779, 1.041, 6.678]], "Pt": [[11.063, 10.382, 6.933], [9.346, 4.918, 10.772], [2.086, 3.582, 2.636], [3.06, 4.311, 8.659], [5.484, 5.019, 6.85], [3.131, 2.871, 6.125], [9.724, 3.463, 8.665], [3.611, 6.873, 7.049]], "W": [[7.668, 2.504, 10.074], [0.812, 5.691, 3.825], [3.407, 10.704, 11.075], [10.031, 4.322, 6.198], [0.434, 4.24, 10.053], [5.238, 8.551, 10.888], [8.523, 0.248, 2.721], [5.367, 7.595, 4.705], [5.081, 3.746, 10.671], [10.879, 6.072, 8.342], [8.877, 6.773, 0.998], [11.246, 4.64, 1.175], [4.215, 9.01, 2.093], [3.428, 5.047, 4.829], [3.335, 8.819, 8.904], [2.301, 10.582, 6.364], [10.273, 2.363, 11.301], [0.233, 8.765, 4.833], [5.968, 6.973, 1.803], [3.339, 6.386, 2.596], [1.836, 6.534, 9.185], [5.03, 0.913, 6.021], [7.243, 9.216, 0.929], [5.027, 2.524, 8.141], [7.862, 0.201, 11.337], [1.415, 10.866, 8.855], [9.842, 1.53, 6.965], [1.032, 8.208, 7.28], [7.719, 0.555, 5.412], [11.344, 1.861, 2.543], [8.207, 5.827, 7.804], [9.133, 8.438, 7.538], [11.028, 8.882, 9.33], [10.144, 9.329, 0.262], [10.715, 7.601, 2.676], [6.559, 9.78, 6.405], [6.872, 6.461, 10.43], [5.462, 11.274, 1.407], [11.444, 6.854, 11.185], [0.77, 3.502, 7.535], [7.932, 9.305, 9.937], [2.804, 7.594, 11.423], [10.113, 6.871, 5.524], [3.484, 1.943, 0.614], [8.961, 2.673, 4.416], [6.004, 3.098, 4.611], [2.546, 4.806, 0.064], [0.071, 1.539, 9.149], [4.096, 1.814, 3.257], [2.596, 11.455, 2.054], [0.385, 3.086, 4.929], [11.15, 10.659, 2.63], [2.765, 7.976, 4.671], [6.572, 2.199, 1.374], [1.231, 5.754, 6.335], [9.87, 4.943, 3.361], [7.438, 2.939, 7.012], [6.117, 7.62, 8.102], [6.763, 9.704, 3.547], [9.793, 11.267, 9.44], [4.356, 10.562, 4.251], [1.404, 8.944, 1.663], [9.217, 9.569, 4.855], [0.859, 0.231, 0.013], [7.453, 4.569, 2.556], [7.641, 5.217, 5.26], [4.767, 4.167, 1.886], [10.594, 0.415, 4.753], [4.06, 11.517, 8.332], [6.988, 0.449, 8.356], [5.353, 0.991, 10.526], [8.084, 7.252, 3.441], [1.895, 0.977, 4.397], [2.709, 1.866, 9.711]]}}, "run_times": ["tight r²SCAN relaxation in our DFT code, 6 runs (100 atoms): 42 to 125 s each on 16 vCPUs (AMD EPYC, Intel Xeon).", "r²SCAN relaxations in our DFT code at a strain of each sign, 17 runs (100 atoms): 76 to 337 s each on 16 vCPUs (AMD EPYC, Intel Xeon)."]}